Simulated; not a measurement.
{"formula": "CeRu4P12", "space_group": "Im-3", "property": "surface energy and band edges", "of": {"face": "(1 1 0)", "terminations": ["half a plane of P, with P at 0.82 Å beneath it as cut", "half a plane of P, with Ru2P2 at 0.82 Å beneath it as cut"]}, "method": {"name": "r²SCAN on a slab", "program": "dft", "known_error": "Magnets with a gap are untested, and on ten faces of other crystals ionisation energies were on average 0.8 eV too low in r²SCAN and 0.4 eV off in HSE06, and up to 1.7 and 1.1 too low."}, "notes": ["Its f electrons can settle in other orbitals than the crystal's, which isn't checked directly. In our tests that moved a metal's surface energy by about 0.1 J/m², and made an oxide's far too high.", "The band edges given are the crystal's own.", "Broken P–P bonds may be left dangling, and a face that rebonds can have a far lower energy and other band edges.", "The surface stress is rough: in our test on one face of a metal, it went from 0.8 to 1.9 N/m with the mesh and the thickness.", "The moments are sizes, for each element's outermost atoms, however deep those lie. Each is within a sphere whose radius is about 0.4 of its atom's shortest bond, so a change in that bond at the face changes the value by that alone.", "The cut leaves half of one plane on each side, and a face that ends in a whole plane can have very different values.", "The slab's two sides differ, so its energy and stress are their means, and any pair of numbers is in the order of the terminations.", "The slab's atoms weren't shaken in DFT, so any distortion that orders the orbitals at the face may have been missed. In our tests with a U on six faces whose ions have a choice of orbitals, shaking lowered two surface energies, by 12 and 23%.", "The slab is bare and stoichiometric. A learned potential (PET-OMat) chose its cut and starting positions, from which r²SCAN relaxed it, with its middle held. A reconstruction may have been missed.", "The remaining notes are on the crystal's structure and ground state.", "r²SCAN leaves the 4f electron of trivalent Ce at the Fermi level, which can make an insulator a metal. A partly filled 4f shell has several states in r²SCAN, and a calculation can end in one that is up to 0.1 eV per atom above the lowest.", "In our tests on intermetallic compounds and pnictides of trivalent Ce, HSE06 narrowed the gap in over a third, and widened it in most others. So the gap in r²SCAN can be too wide as well as too narrow.", "r²SCAN can choose the wrong magnetic order, or give one to a crystal that really has none."], "caution": "Some of these results are doubtful; see the notes after them.", "structure": {"cell": {"a": 8.065}, "sites": [["Ce", "2a", 0, 0, 0], ["Ru", "8c", 0.25, 0.25, 0.25], ["P", "24g", 0, 0.1436, 0.3567]], "relaxed_in": "r²SCAN", "starting_structure": "a calculated one from the Materials Project", "slab": {"atoms": 102, "thickness_A": 17.1, "surface_cell": {"a": 8.06, "b": 11.41, "gamma": 90.0}}}, "values": {"mean_surface_energy_J_per_m2": 1.71, "ionisation_energy_eV": [5.35, 5.07], "electron_affinity_eV": [4.94, 4.66], "work_function_eV": [5.05, 4.77], "mean_tensile_surface_stress_averaged_over_directions_N_per_m": -0.4, "outer_atoms_move_out_from_slab_middle_A": [{"P": -0.02}, {"P": -0.15}], "moment_within_spheres_of_topmost_atoms_μB": [{"Ce": 0.9}, {"Ce": {"least": 0.35, "greatest": 0.78}}], "their_moment_within_spheres_in_the_crystal_μB": [{"Ce": 0.69}, {"Ce": 0.69}]}, "ground_state": {"method": "r²SCAN", "program": "dft", "energy_above_hull_meV_per_atom": 0, "magnetic_order": "antiferromagnetic", "kind_of_order_is_decided_in_this_method": false}, "notes_on_the_results": {"notes": ["Those differ slightly, which adds to the error of any difference between the runs, and can by itself fail a check.", "The slab was started in the crystal's magnetic order, and no other was tried, but the spins of some Ce atoms near a face turned over.", "The slab has no gap. That may be because its faces have states of their own or charge passes between them, but also because its d or f electrons have filled other orbitals than in the crystal, so all its values are doubtful.", "A calculation of the band edges in HSE06 failed.", "The cut breaks 8.7 Ru–P (2.35 Å), 6.5 P–P (2.31 to 2.32 Å) and 4.3 Ce–P (3.10 Å) bonds per nm², besides 4.3 Ce–Ru (3.49 Å) contacts, for the two new faces together.", "Another cut of this face gives 1.64 J/m², as the mean of its two sides.", "The remaining notes are on the crystal's structure and ground state.", "The magnetic order is undecided, since the states that were compared may fill their orbitals differently."]}, "run_times": {"this_property": ["The learned potential PET-OMat, first guess at the structure, which DFT may not use (34 atoms): 12 s on 4 vCPUs (Intel Xeon).", "The learned potential PET-OMat, screening and relaxations of candidate slabs, 5 runs: from 9 s (at most 96 atoms) to 3.7 min (at most 200 atoms, 5 faces) on 16 vCPUs (AMD EPYC), summing to 8.7 min.", "r²SCAN single point, 9 runs (spin-polarised): from 28 s (34 atoms, 80 k-points) to 6.8 min (102 atoms, 49 k-points, cell with vacuum) on 16 vCPUs (AMD EPYC), summing to 32 min.", "r²SCAN single point (34 atoms, 420 k-points, spin-polarised): 7.2 min on 4 vCPUs (AMD EPYC 9R45).", "r²SCAN single point, 8 runs (spin-polarised, cell with vacuum): from 13 min (204 atoms, 9 k-points) to 60 min (204 atoms, 20 k-points) on 32 vCPUs, summing to 4.0 h.", "r²SCAN single point, 4 runs (spin-polarised): from 2.7 min (34 atoms, 441 k-points) to 55 min (68 atoms, 6 k-points, cell with vacuum) on 16 vCPUs, summing to 1.9 h.", "r²SCAN single point, 2 runs (68 atoms, spin-polarised, cell with vacuum): 3.7 min (49 k-points) and 4.9 min (35 k-points) on one H100 GPU.", "r²SCAN single point, 7 runs (spin-polarised, cell with vacuum): from 16 min (68 atoms, 6 k-points) to 8.5 h (102 atoms, 35 k-points) on 32 vCPUs, summing to 23 h.", "r²SCAN relaxation in a fixed cell, 2 runs (spin-polarised, cell with vacuum): 11 min (68 atoms, 9 k-points, 5 steps) and 81 min (102 atoms, 25 k-points, 4 steps) on 16 vCPUs (AMD EPYC).", "r²SCAN relaxation in a fixed cell, 3 runs (68 atoms, spin-polarised, cell with vacuum): from 91 s (25 k-points, 4 steps) to 7.5 min (20 k-points, 4 steps) on one H100 GPU, summing to 15 min.", "r²SCAN relaxation in a fixed cell, 4 runs (spin-polarised, cell with vacuum): from 72 min (68 atoms, 6 k-points, 7 steps) to 6.1 h (102 atoms, 20 k-points, 6 steps) on 32 vCPUs, summing to 17 h.", "HSE06 single point with band energies, 2 runs (34 atoms, 3×3×3 k-mesh, bands at 3 k-points, spin-polarised): 5.6 to 7.3 min each on 32 vCPUs (AMD EPYC).", "PBEsol+U single point, 2 runs (34 atoms, 2×2×2 k-mesh, spin-polarised): 33 to 52 s each on 4 vCPUs (AMD EPYC).", "PBEsol+U search for the lowest filling of the orbitals (34 atoms, 2×2×2 k-mesh, spin-polarised, light settings): 61 s on 4 vCPUs (AMD EPYC).", "r²SCAN single point with band energies (34 atoms, 3×3×3 k-mesh, bands at 1 k-point, spin-polarised): 26 s on 4 vCPUs (AMD EPYC).", "r²SCAN single point with band energies (34 atoms, 54 k-points, bands at 1 k-point, spin-polarised): 11 s on 16 vCPUs (AMD EPYC).", "HSE06 single point, with its SCF unconverged, 7 runs (spin-polarised, cell with vacuum): from 9.3 min (68 atoms, 6 k-points) to 4.6 h (136 atoms, 4 k-points) on 32 vCPUs, summing to 14 h.", "HSE06 single point (68 atoms, 9 k-points, spin-polarised, cell with vacuum): 6.1 h on 32 vCPUs (AMD EPYC).", "r²SCAN single point, with its SCF unconverged, 3 runs (102 atoms, 35 k-points, spin-polarised, cell with vacuum): 74 to 86 min each on 32 vCPUs, summing to 4.0 h.", "r²SCAN single point, with its SCF unconverged, 5 runs (spin-polarised, cell with vacuum): from 13 min (68 atoms, 6 k-points) to 65 min (68 atoms, 35 k-points) on 16 vCPUs (AMD EPYC), summing to 2.8 h.", "r²SCAN relaxation in a fixed cell, with its SCF unconverged, 6 runs (spin-polarised, cell with vacuum): from 15 min (68 atoms, 6 k-points) to 2.5 h (102 atoms, 20 k-points) on 16 vCPUs (AMD EPYC), summing to 7.5 h.", "HSE06 single point, unfinished, 2 runs (68 atoms, 6 k-points, spin-polarised, cell with vacuum): 9.4 to 13 h each on 32 vCPUs.", "r²SCAN relaxation in a fixed cell, 2 runs (136 atoms, 4 k-points, spin-polarised, cell with vacuum): 11 min (8 steps) and 14 min (9 steps) on 16 vCPUs (AMD EPYC).", "r²SCAN relaxation in a fixed cell, 4 runs (12 k-points, spin-polarised, cell with vacuum): from 10 min (136 atoms, 5 steps) to 46 min (204 atoms, 7 steps) on 32 vCPUs, summing to 1.9 h.", "Together these used 3214 vCPU-hours and 24 min of an H100.", "These runs were for 5 cuts of its faces together."]}}